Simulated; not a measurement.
{"formula": "Eu2ZnNiO6", "space_group": "P2_1/c", "property": "magnetic ground state among collinear orders", "method": {"name": "r²SCAN+U (U = 2.4 eV on Ni)", "program": "dft", "known_error": "On oxides and halides with a U in our tests, it told rightly whether a magnet has a net moment or is an antiferromagnet in 158 of 184, missed measured ordered moments by 0.3 μB on average, and gave an order to 10 of 11 that really have none. Its competing phases and elements may have used any of our builds. Put on one zero, their energies agreed within 0.13 meV per atom in nine of ten, but about one magnetic run in fifty ended in another state."}, "notes": ["The moments are spins alone, and a site's is that within a sphere whose radius is about 0.4 of its atom's shortest bond.", "A label such as O1 counts that element's sites, in the structure's order.", "r²SCAN puts Eu's filled 4f levels too high, which narrows the gap of a compound of divalent Eu or closes it, and its volume can be 5% too small. It also binds trivalent Eu too weakly, by about 0.6 eV for each Eu atom beyond its usual error, in our test against measurement.", "Beside the open 4f shell of trivalent Ce, Eu or Yb, the gap in r²SCAN+U usually opens at the 4f levels, and was 4 to 8 times too narrow in our tests on five oxides."], "caution": "Some of these results are doubtful; see the notes after them.", "values": {"magnetic_order": "ferromagnetic", "kind_of_order_is_decided_in_this_method": false, "net_moment_μB_per_formula_unit": 12.0, "magnetisation_T": 1.27, "site_moments_μB": {"Eu": 5.99, "Ni": 0.11, "O1": -0.08, "O2": -0.08, "O3": -0.06}, "list_of_orders_from_another_structure_or_filling": [{"order": "spins opposed in 1/6 of the Eu–Eu pairs at 3.80 Å and 1/3 at 5.30 Å", "energy_meV_per_magnetic_atom": -3.2}, {"order": "parallel spins", "energy_meV_per_magnetic_atom": 0}, {"order": "spins opposed in all of the Eu–Eu pairs at 3.80 Å and none at 5.30 Å", "energy_meV_per_magnetic_atom": 5.7}, {"order": "spins opposed in 1/3 of the Eu–Eu pairs at 3.80 Å and 2/3 at 5.30 Å", "energy_meV_per_magnetic_atom": 6.9}, {"order": "spins opposed in half of the Eu–Eu pairs at 3.80 Å and all at 5.30 Å", "energy_meV_per_magnetic_atom": 7.4}]}, "structure": {"cell": {"a": 5.352, "b": 5.411, "c": 9.292, "beta": 125.06}, "sites": [["Eu", "4e", 0.2447, 0.045, 0.75], ["Zn", "2a", 0, 0, 0], ["Ni", "2d", 0.5, 0, 0.5], ["O", "4e", 0.172, 0.1887, 0.4612], ["O", "4e", 0.2751, 0.7098, 0.4619], ["O", "4e", 0.3372, 0.016, 0.26]], "relaxed_in": "r²SCAN+U (U = 2.4 eV on Ni)", "starting_structure": "a guess, made by putting other elements into a known structure and scaling its cell"}, "ground_state": {"method": "r²SCAN+U", "program": "dft", "energy_above_hull_meV_per_atom": 27}, "notes_on_the_results": {"notes": ["Opposed spins lay about as low or lower in the rougher runs, and that order may not have been relaxed in the structure by which parallel spins then gained, so the kind of order isn't decided.", "By their coarse meshes of k-points, the list's energies can be several meV off.", "The runs in the list of orders had another structure, spin state or filling of the orbitals than the ground state, so their energies don't measure the coupling of its spins.", "The crystal's relaxation began in space group R-3 with 10 atoms in the primitive cell, and didn't keep that symmetry.", "Its Eu has a moment of about 6 μB, which marks it as trivalent, or nearly so. The real trivalent ion has no moment in its ground state, since its orbital moment, which is left out here, cancels its spin. r²SCAN+U also puts its one empty majority-spin 4f level at or just above the Fermi level, which closes any real gap or makes it far too narrow.", "The pairs that O bridges at over 140° are Eu–O–Eu at 5.15 to 5.41 Å (159 to 165°).", "This is the lowest state found from nine collinear starts. The list's distances and energies, per Eu, are from rougher runs with fewer k-points, on the structure to which parallel spins first relaxed. With the two compared states relaxed and with the full k-points, the best other state of short period (spins opposed in all of the pairs at 3.80 Å and none at 5.30 Å) lies 8.2 meV per Eu higher. An order that turns over less often, as with two layers up and two down, or unevenly, as with one spin in four, lies closer to parallel spins, at +4.8 meV per Eu with the full k-points, but isn't counted as the best other state. At least one more order whose period is longer than the shortest in its direction lies closer too, and isn't counted either. The list leaves out further states, from +7.0 up.", "Parallel spins gain 127 meV per Eu by a distortion that changes the crystal's symmetry, to which an opposed order led, and the comparison allows for that. Much of that gain may come from another filling of the f orbitals, and not from the atoms' moves."]}}